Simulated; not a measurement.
{"formula": "RbGaO2", "space_group": "Pbca", "property": "orbital make-up of the electronic states", "method": {"name": "r²SCAN, with Löwdin's projections of the states", "program": "our DFT code", "known_error": "In our tests on 61 crystals, our DFT code and VASP agreed within 0.05 eV on a centre and 1 point on a share nine times in ten, but another choice of orbitals often changes a share by 10 to 60% of itself, and typically moves a centre by 0.1 eV, or by 0.3 for an early metal's d and 0.7 for a metal's p."}, "notes": ["Our DFT code projects the states on free atoms' orbitals, made orthogonal by Löwdin's method, and our own script averages over energy, so counts and shares are approximate.", "A shell's centre is the mean energy of the middle 80% of its filled states, over all its element's atoms, and its marks are the means around their 10% and 90% points. Its count includes its share of the bonds, so a formally empty shell has one too.", "What a shell has below the lowest energy that is counted, as in the 2s bands of N, O and F, is left out, so its count can be short.", "Energies are from the valence-band top, and states are counted down to −12 eV, or −17 for Rb 4p and Ga 4s. A shell may have gaps between its marks, so its centre is a mean and needn't be a level. Weight in a distant band can pull a mark far out, and the centre too.", "The shares of the highest filled and the lowest empty state are means over any states that are degenerate with them. Those within 0.3 eV can differ, since a flatter band nearby can outweigh that state.", "These states are calculated without spin–orbit coupling, which would split Rb 4p.", "The remaining notes are on the crystal's structure and ground state.", "The gap in r²SCAN is typically 20 to 30% too narrow, by our tests."], "caution": "Some of these results are doubtful; see the notes after them.", "values": {"filled_shells": {"Rb 4p": {"electrons_per_atom": 5.9, "centre_eV": -9.19, "lower_mark_eV": -9.6, "upper_mark_eV": -8.8}, "Ga 4s": {"electrons_per_atom": 0.5, "centre_eV": -5.07, "lower_mark_eV": -7.0, "upper_mark_eV": -3.1}, "Ga 4p": {"electrons_per_atom": 0.9, "centre_eV": -2.89, "lower_mark_eV": -8.5, "upper_mark_eV": -1.1}, "O 2p": {"electrons_per_atom": 5.1, "centre_eV": -1.3, "lower_mark_eV": -4.2, "upper_mark_eV": -0.2}}, "shares_within_0.3_eV_of_the_valence_band_top_percent": {"O 2p": 96, "the rest": 4}, "shares_within_0.3_eV_of_the_conduction_band_bottom_percent": {"Ga 4s": 17, "O 2p": 9, "Ga 4p": 1, "the rest": 73}, "shares_of_the_highest_filled_state_percent": {"O 2p": 97, "the rest": 3}, "shares_of_the_lowest_empty_state_percent": {"Ga 4s": 17, "O 2p": 6, "the rest": 77}}, "structure": {"cell": {"a": 5.627, "b": 11.311, "c": 16.287}, "sites": [["Rb", "8c", 0.1969, 0.2387, 0.1859], ["Rb", "8c", 0.2451, 0.0152, 0.5631], ["Ga", "8c", 0.2128, 0.2398, 0.4368], ["Ga", "8c", 0.2427, 0.006, 0.8119], ["O", "8c", 0.0522, 0.5193, 0.2213], ["O", "8c", 0.084, 0.7112, 0.0187], ["O", "8c", 0.1748, 0.5972, 0.3965], ["O", "8c", 0.1882, 0.1578, 0.8492]], "relaxed_in": "r²SCAN", "starting_structure": "a calculated one from the Materials Cloud three-dimensional crystals database, as copied in the data set Massive Atomic Diversity"}, "ground_state": {"method": "r²SCAN", "program": "our DFT code", "energy_above_hull_meV_per_atom": 0, "magnetic_order": "none"}, "notes_on_the_results": {"notes": ["The highest energy at which Rb 4p holds most of the states is −8.71 eV, and the next band begins 2.20 eV above that.", "The rest of the states lies in shells that aren't named, such as most elements' outer s, or in no orbital, as between the atoms. At the conduction-band bottom it is so large that the named shells are a poor description. Most metals' empty p shells aren't projected on, so their neighbours' counts and shares take in part of that weight."]}, "run_times": {"this_property": ["Our DFT code, r²SCAN single point with density of states (64 atoms, 45 k-points, 200-point k-mesh for the density of states): 3.0 min on 16 vCPUs (AMD EPYC)."]}}